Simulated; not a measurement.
{"formula": "Cu2MoSe4", "space_group": "P-42m", "property": "point defect", "of": {"defect": "Se on Mo's site"}, "method": {"name": "r²SCAN+rVV10 supercell at one k-point, searched from several starting structures in PBEsol, corrected for its size, and set against HSE06's band edges", "program": "VASP 6.6.1, with our DFT code for the band edges and the permittivity, and pydefect 0.10.1 for the correction"}, "notes": ["Charges from +4 to −2 were calculated, in a supercell of 56 atoms whose images lie 11.0 Å apart. There, at one mean-value k-point, away from Γ, VASP relaxed 30 defect structures with PBEsol, and then, with r²SCAN+rVV10, the best at each charge that the defect held. A relaxation stops, often at its first step in the second functional, once it is predicted to gain under 4 meV more in the first or 8 meV in the second, and that gain is counted. One that runs out of steps may have up to 50 meV left. The size correction (after Kumagai and Oba) uses a static permittivity of 6.4 to 8.6 by axis.", "The remaining notes are on the crystal's structure and ground state.", "r²SCAN+rVV10 puts Cu's and Ag's filled d levels too high, so such a compound's gap is typically 0.6 to 1.1 eV too narrow, and can close."], "caution": "Some of these results are doubtful; see the notes after them.", "structure": {"cell": {"a": 5.497, "c": 5.48}, "sites": [["Cu", "2e", 0.5, 0, 0], ["Mo", "1a", 0, 0, 0], ["Se", "4n", 0.2441, 0.2441, 0.2566]], "relaxed_in": "r²SCAN+rVV10", "starting_structure": "a calculated one from the Alexandria database"}, "values": {"stable_charges": null, "transition_levels": null, "formation_energy_with_fermi_level_at_valence_band_top_eV": null, "formation_energy_with_fermi_level_in_mid_gap_eV": null}, "ground_state": {"method": "r²SCAN+rVV10", "program": "our DFT code", "energy_above_hull_meV_per_atom": 45, "magnetic_order": "none"}, "notes_on_the_results": {"notes": ["The band edges are HSE06's, by our DFT code, 1.4 eV apart. Aligned by the mean electrostatic potential, HSE06's valence-band top lies 0.35 eV below r²SCAN+rVV10's, and its conduction-band bottom 0.17 eV above r²SCAN+rVV10's, whose gap is 0.83 eV with the supercell's settings. Unless it is said below, a deep level stays put while those edges move, so its depth changes by that edge's shift.", "The defect's levels aren't settled, since not every starting structure settled in the search for a distortion that traps a hole there.", "What follows is what came out all the same, and none of it is settled. As the Fermi level rises through the gap, the defect's charge goes from +1 to 0, then −1. (+1/0) lies 0.48 eV above the valence-band top and 0.87 eV below the conduction-band bottom. (0/−1) lies 0.89 eV above the valence-band top and 0.46 eV below the conduction-band bottom.", "At a charge of 0, it has 4 Se at 2.45 to 2.97 Å and 2 Cu at 2.60 Å, where Mo had 4 Se at 2.36 Å and 4 Cu at 2.75 Å (of which 2 Cu are now 3.58 Å away and 2 Se are now 3.36 Å away), and lies 1.9 Å off the site, and one Se atom has moved 1.0 Å away from the defect's site, and two Se have formed a bond of 2.44 Å. At a charge of −1, with one unpaired electron and 43% of the atoms' spin on one Mo and one Se, it has 4 Se at 2.50 to 2.94 Å and 2 Cu at 2.66 Å, where Mo had 4 Se at 2.36 Å and 4 Cu at 2.75 Å (of which 2 Cu are now 3.49 Å away and 2 Se are now 3.30 Å away), and lies 1.8 Å off the site, and one Se atom has moved 1.0 Å away from the defect's site, and two Se have formed a bond of 2.43 Å. At a charge of +1, with one unpaired electron and 69% of the atoms' spin on three Se and two Cu, it has 2 Se at 2.38 to 2.68 Å and 2 Cu at 2.60 Å, where Mo had 4 Se at 2.36 Å and 4 Cu at 2.75 Å (of which 2 Cu are now 3.74 Å away and 2 Se are now 3.39 Å away), and lies 2.0 Å off the site, and one Se atom has moved 1.0 Å away from the defect's site, and two Se have formed a bond of 2.38 Å.", "At a charge of +2 it can rearrange, but the best such structure that was found misses being stable by 0.29 eV where it comes nearest: it has 2 Se at 2.33 to 2.66 Å and 1 Cu at 2.47 Å, where Mo had 4 Se at 2.36 Å and 4 Cu at 2.75 Å (of which 3 Cu are now 3.21 to 3.80 Å away and 2 Se are now 3.18 to 3.49 Å away), and lies 1.7 Å off the site, and 2 Se atoms have moved 1.2 to 1.4 Å off their sites, and two Se have formed a bond of 2.44 Å.", "Formation energy, not settled: 2.52 eV with the Fermi level in mid-gap (2.04 eV at the valence-band top and 2.06 eV at the conduction-band bottom), under the conditions of growth that favour the defect most, with chemical potentials, counted from the elements at 0 K, of −0.06 eV for Se and −2.14 eV for Mo, in equilibrium with solid CuSe from our own calculations, solid MoSe₂ from the Materials Project and solid CuSe₂ from the Materials Project. Under the conditions that favour it least, it costs 0.48 eV more. These energies put the crystal 45 meV per atom above its competing phases of other formulas, so it is taken as level with them, which narrows the chemical potentials' range or fixes them.", "At a charge of +1 the defect can capture an electron from the conduction-band bottom, which frees 0.87 eV. Its luminescence isn't settled, since its levels aren't, so these numbers are only for information. The atoms then move, by 2.2 amu^½ Å in mass-weighted distance, and give 0.10 eV to phonons, so the emission peaks at 0.77 eV. By the forces that set off that motion, the phonons' mean energy is 18 meV, and so the Huang–Rhys factor is 5.4. That makes the band 0.10 eV wide at half its height in the cold, and 0.17 eV at 300 K. The two states' parabolas cross 1.5 eV up, which is the classical barrier to capture without light. Any error in HSE06's gap passes into these energies.", "Not every starting structure settled in the search for a distortion that traps a hole at a charge of 0, so a lower state at a charge of +1 may have been missed.", "At a charge of +1 it has moved so far that it is really an interstitial beside a vacancy. An electron that might trap itself beside it wasn't sought. Only the nearest neighbours are listed, so longer bonds may be left out.", "The remaining notes are on the crystal's structure and ground state.", "Another structure of this formula, one built by analogy with a form of Cu₂WSe₄, in space group I-42m, lies 8 meV per atom below the crystal."], "on_the_method": {"known_error": "This sort of defect wasn't checked systematically, but donors' levels deeper than 0.1 eV were 0.4 eV from measured ones on average, and anion vacancies' 0.6 eV; formation energies were 0.5 eV off for Schottky and Frenkel pairs, nearly all in halides, and a like calculation of neutral oxygen vacancies was 0.8 eV off."}}, "run_times": {"this_property": ["Our DFT code, r²SCAN single point, 2 runs (7 atoms): 7 s (54 k-points) and 14 s (250 k-points) on 4 vCPUs (AMD EPYC).", "Our DFT code, r²SCAN single point with band energies, 4 runs (7 atoms): from 11 s (108 k-points, bands at 4 k-points) to 22 s (128 k-points, bands at 99 k-points) on 4 vCPUs, summing to 61 s.", "Our DFT code, HSE06 single point with band energies (7 atoms, 5×5×5 k-mesh, bands at 6 k-points): 60 s on 16 vCPUs (AMD EPYC).", "Our DFT code, r²SCAN DFPT Γ-point phonons, permittivity and Born charges with their ground state (7 atoms, 128 k-points, further k-points of its own for the field's response): 34 s on 16 vCPUs (AMD EPYC).", "pydefect, finite-size charge corrections, 35 runs: 2 to 3 s each on 4 vCPUs, summing to 82 s.", "Its runs, timed or not, include those on the perfect crystal, and any on an element, but not those behind its hull of competing phases."]}}